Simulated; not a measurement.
{"formula": "BaZnSn4", "space_group": "Cmcm", "property": "orbital make-up of the electronic states", "method": {"name": "r²SCAN, with Löwdin's projections of the states", "program": "our DFT code", "known_error": "In our tests on 61 crystals, our DFT code and VASP agreed within 0.05 eV on a centre and 1 point on a share nine times in ten, but another choice of orbitals often changes a share by 10 to 60% of itself, and typically moves a centre by 0.1 eV, or by 0.3 for an early metal's d and 0.7 for a metal's p."}, "notes": ["Our DFT code projects the states on free atoms' orbitals, made orthogonal by Löwdin's method, and our own script averages over energy, so counts and shares are approximate.", "A shell's centre is the mean energy of the middle 80% of its filled states, over all its element's atoms, and its marks are the means around their 10% and 90% points. Its count includes its share of the bonds, so a formally empty shell has one too.", "In our tests against measurement (in arXiv:1505.05245 and arXiv:2007.11150), r²SCAN put the d states of Zn and Cd 1.6 to 3.2 eV too high.", "Energies are from the Fermi level, and states are counted down to −17 eV. A shell may have gaps between its marks, so its centre is a mean and needn't be a level. Weight in a distant band can pull a mark far out, and the centre too.", "Densities of states are of both spins, and are converged to about 5%, except beside narrow peaks and in dips. Those at the Fermi level are averaged over about 0.1 eV, so beside a steep edge they take in its tail.", "The rest of the states lies in shells that aren't named, such as most elements' outer s, or in no orbital, as between the atoms. Most metals' empty p shells aren't projected on, so their neighbours' counts and shares take in part of that weight.", "The empty d shell of Ba is projected on for the shares, and not for the counts.", "The d shell of Ba is wide enough to take in part of the neighbours' states, so its weight at the Fermi level can be too high.", "These states are calculated without spin–orbit coupling, which would split Ba 5p and Sn 5p.", "The remaining notes are on the crystal's structure and ground state.", "r²SCAN puts grey tin, the reference for Sn, about 0.1 eV per atom too far below white tin, the metal (against the real difference in Mehl et al., arXiv:2010.07168). So a metal's formation energy can be about 0.1 eV too high for each Sn atom, as our fit to measured intermetallics also finds, with a wide scatter. That changes its energy above the hull only where elemental Sn is a competing phase."], "values": {"filled_shells": {"Ba 5p": {"electrons_per_atom": 6.0, "centre_eV": -14.06, "lower_mark_eV": -14.2, "upper_mark_eV": -13.8}, "Zn 3d": {"electrons_per_atom": 10.0, "centre_eV": -7.39, "lower_mark_eV": -7.6, "upper_mark_eV": -7.1}, "Sn 5s": {"electrons_per_atom": 1.6, "centre_eV": -7.07, "lower_mark_eV": -9.5, "upper_mark_eV": -2.8}, "Sn 5p": {"electrons_per_atom": 2.9, "centre_eV": -2.54, "lower_mark_eV": -7.2, "upper_mark_eV": -0.5}}, "states_at_the_fermi_level_per_eV_per_atom": 0.39, "mean_states_per_eV_per_atom_in_ranges_from_the_fermi_level": {"−1.5 to 0 eV": 0.51, "−0.3 to 0 eV": 0.55, "0 to 0.3 eV": 0.35, "0 to 1.5 eV": 0.32}, "shares_at_the_fermi_level_percent": {"Sn 5p": 69, "Ba 5d": 14, "Sn 5s": 9, "Zn 3d": 1, "the rest": 8}, "states_at_the_fermi_level_per_eV_per_atom_of_its_element": {"Ba 5d": 0.32, "Zn 3d": 0.012, "Sn 5s": 0.052, "Sn 5p": 0.4}}, "structure": {"cell": {"a": 4.452, "b": 23.479, "c": 6.835}, "sites": [["Ba", "4c", 0, 0.3921, 0.25], ["Zn", "4c", 0, 0.1324, 0.25], ["Sn", "4a", 0, 0, 0], ["Sn", "4c", 0, 0.5624, 0.25], ["Sn", "8f", 0, 0.2137, 0.5307]], "relaxed_in": "r²SCAN", "starting_structure": "a calculated one from the Alexandria database"}, "ground_state": {"method": "r²SCAN", "program": "our DFT code", "energy_above_hull_meV_per_atom": 108, "magnetic_order": "none"}, "notes_on_the_results": {"notes": ["Within 1.5 eV of the Fermi level the density of states, per eV and atom and averaged over about 0.1 eV, is highest (0.58) at −0.20 eV. Within 1.5 eV of the Fermi level it is lowest (0.20) at +0.85 eV."]}, "run_times": {"this_property": ["Our DFT code, r²SCAN single point with density of states, 2 runs (12 atoms, 320 k-points, 2,250-point k-mesh for the density of states): 69 to 72 s each on 16 vCPUs (AMD EPYC).", "Of these, the runs added for the analysis of the shells (methods run: r²SCAN) used 18 vCPU-minutes.", "Of these, the runs added for the analysis of the Fermi level (methods run: r²SCAN) used 19 vCPU-minutes.", "A calculation may also rest on runs that weren't added for it."]}}